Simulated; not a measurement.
{"formula": "Ag3TeS", "space_group": "P-1", "property": "Seebeck coefficient against doping and temperature", "of": {"carriers": "electrons"}, "method": {"name": "Boltzmann equation at a constant relaxation time, on HSE06's bands with spin–orbit coupling, as our own script fitted them to its levels and r²SCAN's", "program": "The DFT code and BoltzTraP2 26.3.1", "known_error": "In our tests on five undoped semimetals at 300 K, it had the wrong sign in two, and missed the measured coefficients by 8 to 79 μV/K, while it gave another, Fe₂VAl, a false gap of about 1 eV. In later tests with the DFT code on ScAs and WSi₂, whose bands overlap by over 1 eV, it had the right signs, and missed their small coefficients by up to 7 μV/K. Our only test on a doped crystal whose bands overlap by over 0.1 eV in r²SCAN was Cu₃SbSe₄, which is really a semiconductor, and there it missed measured coefficients by up to 370 μV/K."}, "notes": ["Each mass is that of one parabolic band with as many electrons and the same conductivity or Seebeck coefficient. Those are of the electrons alone, and count the undoped crystal's own among them. The Seebeck mass is null where no such band was found.", "While one sign of carrier conducts, the coefficient depends on how the relaxation time changes with energy, and not on its length. The second set of values has scattering in proportion to the density of states, which in doped crystals missed measurements by more, nearly always falling short, and sometimes had the wrong sign. Among undoped semimetals it had the measured sign in CoSi, NbP, NbAs, TaAs and ScAs, but on r²SCAN's bands not in Fe₂VAl.", "Doping only moves the Fermi level in the static crystal's bands, which is crude at 10²¹ per cm³. Phonon drag and polarons are left out, and whether the crystal can be so doped or so heated isn't calculated."], "caution": "Some of these results are doubtful; see the notes after them.", "values": {"seebeck_coefficient_microvolt_per_K": null}, "structure": {"cell": {"a": 5.911, "b": 6.829, "c": 7.213, "alpha": 61.17, "beta": 68.93, "gamma": 67.27}, "sites": [["Ag", "2i", 0.0718, 0.2389, 0.1248], ["Ag", "2i", 0.1205, 0.1809, 0.6025], ["Ag", "2i", 0.3848, 0.8637, 0.9666], ["Te", "2i", 0.36, 0.8584, 0.4176], ["S", "2i", 0.1334, 0.5812, 0.184]], "relaxed_in": "r²SCAN", "starting_structure": "a calculated one from the Alexandria database"}, "ground_state": {"method": "r²SCAN", "program": "dft", "energy_above_hull_meV_per_atom": 59, "magnetic_order": "none"}, "notes_on_the_results": {"notes": ["The interpolation misses further points by about 15 meV, which is more than our check allows. So the figures are only a guide, and aren't counted as this crystal's values.", "The bands are r²SCAN's, corrected by a fit to HSE06's own levels at 56 k-points. Near the edges the fit misses a point that is left out of it by about 14 meV, on average.", "The bands have an overlap of 1.44 eV, against an overlap of 1.14 eV in r²SCAN with spin–orbit coupling. A narrow gap or an overlap can change much with the method, and these results with it. HSE06 was made self-consistent on a thin k-mesh, which can widen a narrow gap by about 0.05 eV.", "Within 0.3 eV of their bottom, the conduction bands have minima at a point near k = (0, 0.33, 0.32) (2 valleys). Here k is in the reciprocal axes of the conventional cell. Valleys with a barrier of under 15 meV between them count as one.", "BoltzTraP2 interpolated the bands from 641 k-points that symmetry leaves distinct, and misses further points in and around the overlap by about 15 meV.", "If the real crystal has a gap, even HSE06 may leave it too narrow or closed, since the structure was relaxed without one, which can move the bonds that set it.", "The undoped crystal's own electrons and holes change the coefficient by 10 μV/K or more up to 10²¹ per cm³ at 300 K, up to 10²¹ at 600 K and up to 10²¹ at 900 K, and the second set's often at heavier doping and lower temperature too. Those values, of which some even have their sign reversed, hang on the overlap, and on giving electrons and holes the same relaxation time.", "The undoped values hang on the overlap, and the coefficient above all on the assumption that electrons and holes have the same relaxation time.", "The values without an axis are for grains of all orientations side by side. In so low a symmetry the axes are the conductivity's principal ones, which are found anew at each doping and temperature. It can conduct under 5% as well along the third as it does at best, so the coefficient there is of little use, and a few carriers of the other sign can set it.", "The highest power factor is sought among the dopings of 10¹⁷ to 10²¹ per cm³ that give the coefficient the carriers' own sign, and leave the Fermi level within 0.5 eV of the overlap. At 300, 600 and 900 K it is still rising at one of those limits. At 300, 600 and 900 K its coefficient is under 100 μV/K in size, so the carriers' own conduction of heat would leave a poor thermoelectric."]}, "run_times": {"this_property": ["r²SCAN+SOC single point with band energies, 12 runs (10 atoms, 252 k-points): from 48 s (bands at 14 k-points) to 3.0 min (bands at 92 k-points) on 16 vCPUs, summing to 18 min.", "Gaussian-process model of a hybrid's correction to the bands, 4 runs: 1 s each on 4 vCPUs (AMD EPYC), summing to 4 s.", "HSE06+SOC single point with band energies, 6 runs (10 atoms, 3×3×3 k-mesh, light settings): from 56 s to 3.2 min (both of those: bands at 6 k-points) on 32 vCPUs, summing to 12 min.", "BoltzTraP2, band interpolation and Boltzmann transport (10 atoms, 9 bands, 641 irreducible k-points): 13 s on 4 vCPUs (AMD EPYC).", "BoltzTraP2, band interpolation and search for valleys (10 atoms, 9 bands, 641 irreducible k-points): 10 s on 4 vCPUs (AMD EPYC).", "Together these used 11 vCPU-hours."]}}